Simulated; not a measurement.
{"formula": "HoPdBi", "space_group": "F-43m", "property": "point defect", "of": {"defect": "Sn on Bi's site"}, "method": {"name": "HSE06 supercell at one k-point, with the atoms held where r²SCAN left them after a search in PBEsol, and corrected for its size", "program": "VASP 6.6.1, with our DFT code for the band gap and the permittivities, and pydefect 0.10.1 for the correction", "known_error": "Only two deep acceptors' levels were checked, which were 0.06 and 0.13 eV deeper than measured; those tests had no host whose gap r²SCAN closes."}, "notes": ["This method can miss carriers that trap themselves on low-spin Co in its oxides, so it may miss one on Pd here, and a shallow level may in truth be deep.", "A shallow level's depth isn't the hybrid's own, since the model takes its mass and permittivity from the study in r²SCAN.", "The remaining notes are on the crystal's structure and ground state.", "Ho is calculated as trivalent, with its 4f electrons held in the core, so their moment and levels are left out. Its PAW file is pslibrary's, regenerated with an added f projector that was set by agreement with VASP.", "The ground state's values with spin–orbit coupling are our DFT code's without it, plus the changes that VASP finds in r²SCAN, since our DFT code can't add it with our PAW files that hold 4f electrons in the core."], "caution": "Some of these results are doubtful; see the notes after them.", "values": {"host_band_gap_eV": 0.14, "stable_charges": [0, -1], "transition_levels": [{"charges": "0/-1", "above_valence_band_eV": 0.0, "below_conduction_band_eV": 0.14, "kind": "shallow acceptor"}]}, "structure": {"cell": {"a": 6.65}, "sites": [["Ho", "4a", 0, 0, 0], ["Pd", "4c", 0.25, 0.25, 0.25], ["Bi", "4b", 0.5, 0.5, 0.5]], "relaxed_in": "r²SCAN", "starting_structure": "a calculated one from the Materials Project"}, "ground_state": {"method": "r²SCAN", "program": "our DFT code", "energy_above_hull_meV_per_atom": 0, "magnetic_order_without_4f_moments": "none"}, "notes_on_the_results": {"notes": ["Charges from +1 to −1 were calculated, in a supercell of 48 atoms whose images lie 11.5 Å apart. There, at one mean-value k-point, away from Γ, VASP relaxed eight defect structures with PBEsol, and then, with r²SCAN, the best at each charge that the defect held. A relaxation stops, often at its first step in the second functional, once it is predicted to gain under 4 meV more in the first or 8 meV in the second, and that gain is counted. One that runs out of steps may have up to 50 meV left. The size correction (after Kumagai and Oba) uses a static permittivity of 20, from our DFT code's perturbation theory with r²SCAN. That functional gives this crystal next to no gap, so the permittivity is a rough one, from a coarse k-mesh that avoids the points of high symmetry.", "VASP then ran HSE06 on two of the defect's structures and on the perfect cell, with the atoms held. Those are the states that were stable in r²SCAN or might become so, and the hybrid hasn't tested any other charge. The valence-band top is the perfect cell's highest level, moved by r²SCAN's step from its k-point to the true top, and the gap of 0.1 eV is HSE06's by our DFT code. Spin–orbit coupling is left out, and may narrow that gap by up to about 1 eV. The 4f electrons of Ho are held in the core, so any band edge, level or trapping that they would bring is left out.", "As the Fermi level rises through the gap, the defect's charge goes from 0 to −1. (0/−1) is shallow: no deeper state of its hole was found, and a hydrogen-like model with a calculated band mass of 0.24 free-electron masses binds it by under 0.01 eV. No positive state was found to be stable in the gap.", "Counting from the valence-band top, the study from r²SCAN's energies, in the same gap, has (0/−1) shallow, under 0.01 eV from the valence-band top by a hydrogen-like model.", "At a charge of −1, it has 4 Pd at 2.83 Å and 6 Ho at 3.28 Å, where Bi had 4 Pd at 2.88 Å and 6 Ho at 3.33 Å.", "In HSE06 some of the charge is in a band at a charge of 0, so that state is left out.", "These further numbers aren't settled. A state at a charge of 0 isn't counted, since some of the charge is in a band. If it is counted, then by HSE06's own states, at 0 and −1, (0/−1) lies 0.37 eV inside the valence band. The energy of so spread a hole depends on the cell. At its one k-point, the perfect crystal's highest filled level lies 0.61 eV below the valence-band top, and the hole gains up to 0.11 eV by exchange with itself.", "With so narrow a gap in r²SCAN the bands are far from parabolic, so the band mass is rough, and so is a shallow level's depth. Only the nearest neighbours are listed, so longer bonds may be left out.", "In r²SCAN the crystal's bands meet or nearly do, so its step to the valence-band top is rough.", "The remaining notes are on the crystal's structure and ground state.", "The ground state's bands, in r²SCAN, touch or overlap only slightly, and that functional can close a real gap."]}, "run_times": {"this_property": ["Our DFT code, r²SCAN single point, 2 runs (3 atoms): 5 s (5×5×5 k-mesh) and 10 s (14×14×14 k-mesh) on 4 vCPUs (AMD EPYC).", "Our DFT code, HSE06 single point (3 atoms, 6×6×6 k-mesh): 10 s on 16 vCPUs (AMD EPYC).", "Our DFT code, HSE06 single point with band energies, 3 runs (3 atoms, 6×6×6 k-mesh, bands at 2 k-points): 25 to 27 s each on 16 vCPUs (AMD EPYC), summing to 77 s.", "Our DFT code, r²SCAN single point with band energies (3 atoms, 6×6×6 k-mesh, bands at 4 k-points): 7 s on 4 vCPUs (AMD EPYC).", "Our DFT code, r²SCAN DFPT permittivity and Born charges with their ground state (3 atoms, 5×5×5 k-mesh): 34 s on 4 vCPUs (AMD EPYC).", "Our DFT code, r²SCAN DFPT Γ-point phonons with their ground state (3 atoms, 5×5×5 k-mesh): 57 s on 4 vCPUs (AMD EPYC).", "pydefect, finite-size charge corrections, 8 runs: 2 s each on 4 vCPUs (AMD EPYC), summing to 16 s.", "Its runs, timed or not, include those on the perfect crystal, and the semilocal search for the defect's structures."]}}